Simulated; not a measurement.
{"formula": "ScMn6Ge6", "space_group": "Immm", "property": "electric field gradients and quadrupole couplings", "method": {"name": "r²SCAN", "program": "dft", "known_error": "In our tests on 74 crystals, none a known magnet or with a U, 83 quadrupole couplings lay typically 10% from the measured ones, but small ones can be far off, and in four salts with nearly degenerate d orbitals Fe's Mössbauer splittings were mostly 1.6 to 3 times too large."}, "notes": ["The gradients are for atoms at rest. Vzz is the tensor's principal value of largest size. A coupling is the size of eQVzz/h, for the isotope's tabulated quadrupole moment Q (Stone, IAEA, INDC(NDS)-0833, 2021). A site's number counts its element's sites in the structure's order.", "The gradients are those of the magnetic state, whose order, uneven filling of the orbitals or slight distortion can give a site a gradient or an asymmetry that the structure's symmetry forbids. Where it makes a site's atoms differ, the largest is given. An NQR line leaves out the hyperfine field of that order, which would split it.", "The remaining notes are on the crystal's structure and ground state.", "r²SCAN can give a metal moments that are too large, or that the real one lacks, and can choose the wrong order."], "caution": "The crystal's structure or ground state is in some doubt; see the notes after the results.", "structure": {"cell": {"a": 5.119, "b": 8.103, "c": 8.856}, "sites": [["Sc", "2a", 0, 0, 0], ["Mn", "4h", 0, 0.2455, 0.5], ["Mn", "8k", 0.25, 0.25, 0.25], ["Ge", "4g", 0, 0.3395, 0], ["Ge", "4i", 0, 0, 0.3312], ["Ge", "4j", 0.5, 0, 0.1617]], "relaxed_in": "r²SCAN", "starting_structure": "a calculated one from the Alexandria database"}, "values": {"sites": {"Sc": {"Vzz_1e21_V_per_m2": -2.03, "asymmetry": 0.13, "Vzz_axis": "along b (towards a neighbouring Ge)", "isotope": "45Sc", "quadrupole_coupling_size_MHz": 10.8, "highest_NQR_line_MHz": 2.32}, "Mn1": {"Vzz_1e21_V_per_m2": -4.92, "asymmetry": 0.44, "isotope": "55Mn", "quadrupole_coupling_size_MHz": 39.3, "highest_NQR_line_MHz": 11.4}, "Mn2": {"Vzz_1e21_V_per_m2": -4.83, "asymmetry": 0.62, "isotope": "55Mn", "quadrupole_coupling_size_MHz": 38.5, "highest_NQR_line_MHz": 10.9}, "Ge1": {"Vzz_1e21_V_per_m2": -2.41, "asymmetry": 0.25, "isotope": "73Ge", "quadrupole_coupling_size_MHz": 11.4, "highest_NQR_line_MHz": 1.89}, "Ge2": {"Vzz_1e21_V_per_m2": -15.9, "asymmetry": 0.43, "isotope": "73Ge", "quadrupole_coupling_size_MHz": 75.4, "highest_NQR_line_MHz": 12.4}, "Ge3": {"Vzz_1e21_V_per_m2": -13.9, "asymmetry": 0.42, "isotope": "73Ge", "quadrupole_coupling_size_MHz": 66.0, "highest_NQR_line_MHz": 10.8}}}, "ground_state": {"method": "r²SCAN", "program": "dft", "energy_above_hull_meV_per_atom": 20, "magnetic_order": "ferromagnetic", "kind_of_order_is_decided_in_this_method": false}, "notes_on_the_results": {"notes": ["At Mn1, Mn2, Ge1, Ge2 and Ge3, a coarser mesh of k-points may change the gradient by up to a quarter, or by 0.04 × 10²¹ V/m² where it is small.", "The remaining notes are on the crystal's structure and ground state.", "Another structure of this formula, a measured one (COD 1521310) in space group P6/mmm, lies 18 meV per atom below the crystal.", "The magnetic order is undecided, since the lowest states are too close to rank with confidence."]}, "run_times": {"this_property": ["r²SCAN single point with electric field gradients, 2 runs (13 atoms, spin-polarised): 28 s (540 k-points) and 1.7 min (1,215 k-points) on 16 vCPUs."]}}